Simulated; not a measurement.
{"formula": "ZnGa4As4S", "space_group": "R3m", "property": "Bader charges", "method": {"name": "r²SCAN, with Bader's analysis of the density", "program": "our DFT code", "known_error": "In our tests on over 100 crystals, our DFT code's and VASP's mean charges of an element differed by 0.01 e in the median, and by about 0.3 e at most, in perchlorates, where our DFT code's match a calculation with all the electrons."}, "notes": ["Sites are numbered by element in the order of the structure's list, and are given only where an element's atoms differ by 0.05 e or more.", "A Bader charge is not an oxidation state: in a salt it's usually smaller, and in an alloy it also counts how the atoms share the space.", "Our own script averages the atoms' charges, and gives any maximum of the density on a bond between two like atoms of a non-metal or metalloid to those atoms."], "structure": {"cell": {"a": 3.977, "c": 48.605}, "sites": [["Zn", "3a", 0, 0, 0], ["Ga", "3a", 0, 0, 0.1994], ["Ga", "3a", 0, 0, 0.3978], ["Ga", "3a", 0, 0, 0.6003], ["Ga", "3a", 0, 0, 0.7985], ["As", "3a", 0, 0, 0.1486], ["As", "3a", 0, 0, 0.5495], ["As", "3a", 0, 0, 0.7477], ["As", "3a", 0, 0, 0.9505], ["S", "3a", 0, 0, 0.3501]], "relaxed_in": "r²SCAN", "starting_structure": "a calculated one, made by putting other elements into a structure from the Materials Project or the Crystallography Open Database and relaxing it with the learned potential PET-OMat"}, "values": {"mean_charges_e": {"Zn": 0.85, "Ga": 0.8, "As": -0.77, "S": -0.96}, "charges_of_unlike_sites_e": {"Ga1": 0.76, "Ga2": 0.89, "Ga3": 0.77, "Ga4": 0.76}, "mean_basin_volumes_Å3": {"Zn": 15.0, "Ga": 16.2, "As": 28.6, "S": 27.6}}, "ground_state": {"method": "r²SCAN", "program": "our DFT code", "energy_above_hull_meV_per_atom": 22, "magnetic_order": "none"}, "notes_on_the_results": {"notes": ["The remaining notes are on the crystal's structure and ground state.", "At its size, the gap in r²SCAN is typically 20 to 40% too narrow, by our tests, and can be under half the real one."]}, "run_times": {"this_property": ["Our DFT code, r²SCAN single point with Bader charges (10 atoms, 200 k-points): 27 s on 4 vCPUs (Intel Xeon)."]}}